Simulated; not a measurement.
{"formula": "Zr3Rh2Ag", "space_group": "P4/mmm", "property": "relaxed structure and formation energy", "method": {"name": "r²SCAN", "program": "dft", "known_error": "On alloys and other crystals with few anions or none in our tests, it missed measured formation enthalpies by 0.05 eV per atom and volumes by 1.5% on average. Its competing phases and elements may have used any of our builds. Put on one zero, their energies agreed within 0.13 meV per atom in nine of ten, but about one magnetic run in fifty ended in another state."}, "notes": ["A learned potential took the relaxation's first steps, and DFT finished it. No distortion of lower symmetry was looked for, except any that an order of spins or orbitals brings, so the crystal may be unstable against one.", "The hull is built from a list of measured and predicted phases of these elements, in the same method. Most of those were relaxed by a learned potential and then loosely by DFT, which in a few left the potential's cell as it was.", "In our tests the cohesive energies of 22 transition metals missed by 0.4 eV per atom on average, and a compound carries its elements' errors in proportion.", "The states at the Fermi level are averaged over about 0.1 eV.", "A label such as Zr1 counts that element's sites, in the structure's order.", "The formation energy is relative to ω-Zr (lower in r²SCAN than its usual form), fcc Rh and fcc Ag.", "Our list of phases has no other structure of this formula, so none was compared."], "structure": {"cell": {"a": 3.31, "c": 10.125}, "sites": [["Zr", "1a", 0, 0, 0], ["Zr", "2g", 0, 0, 0.3165], ["Rh", "2h", 0.5, 0.5, 0.1591], ["Ag", "1d", 0.5, 0.5, 0.5]], "relaxed_in": "r²SCAN", "before_relaxation": {"source": "a calculated one from the Alexandria database", "space_group": "P4/mmm", "cell": {"a": 3.311, "c": 10.288}, "sites": [["Zr", "1a", 0, 0, 0], ["Zr", "2g", 0, 0, 0.3166], ["Rh", "2h", 0.5, 0.5, 0.1584], ["Ag", "1d", 0.5, 0.5, 0.5]]}}, "values": {"formation_energy_eV_per_atom": -0.525, "energy_above_hull_meV_per_atom": 97, "cohesive_energy_eV_per_atom": 5.66, "band_gap_eV": 0.0, "states_at_fermi_level_per_eV_per_atom": 0.86, "unenhanced_sommerfeld_coefficient_mJ_per_K2_per_mol_of_atoms": 2.02, "density_g_per_cm3": 8.79, "volume_Å3_per_atom": 18.49, "magnetic_order": "none", "dimensions_of_bonding": 3, "is_polar": false, "nearest_neighbours_Å": {"Zr–Rh": 2.83, "Zr–Ag": 2.99}, "neighbours": {"Zr1": "8 Rh at 2.84 Å and 6 Zr (2 at 3.20 and 4 at 3.31 Å)", "Zr2": "4 Rh at 2.83 Å, 4 Ag at 2.99 Å and 6 Zr (1 at 3.20, 4 at 3.31 and 1 at 3.72 Å)", "Rh": "8 Zr (4 at 2.83 and 4 at 2.84 Å) and 5 Rh (1 at 3.22 and 4 at 3.31 Å)", "Ag": "8 Zr at 2.99 Å and 4 Ag at 3.31 Å"}, "shortest_distances_of_other_pairs_Å": {"Rh–Ag": 3.45}, "lowest_mixture_of_other_formulas": [{"formula": "ZrRh", "space_group": "Pnma", "share_of_atoms": 0.667, "formation_energy_eV_per_atom": -0.871, "structure_is_from": "the Materials Project"}, {"formula": "ZrAg", "space_group": "P4/nmm", "share_of_atoms": 0.333, "formation_energy_eV_per_atom": -0.123, "structure_is_from": "the Materials Project"}], "energy_above_that_mixture_meV_per_atom": 97}, "notes_on_the_results": {"notes": ["No lower state came from starting with parallel or opposed spins. The first, coarse run had moments, which died in the relaxation."]}, "run_times": {"relaxation_and_ground_state": ["The learned potential PET-MAD, first guess at the structure, which DFT may not use (6 atoms): 14 s on 4 vCPUs (AMD EPYC).", "r²SCAN single point, 17 runs: from 8 s (6 atoms, 288 k-points, light settings) to 25 s (12 atoms, 144 k-points, spin-polarised, light settings) on 4 vCPUs (AMD EPYC), summing to 4.4 min.", "r²SCAN relaxation, 3 runs (6 atoms): from 11 s (768 k-points, 6 steps) to 19 s (324 k-points, spin-polarised, 9 steps) on 16 vCPUs (AMD EPYC), summing to 46 s.", "r²SCAN single point with band energies (6 atoms, 392 k-points, bands at 196 k-points): 15 s on 4 vCPUs (AMD EPYC).", "Together these used 32 vCPU-minutes."]}}